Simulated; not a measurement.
{"material": "amorphous Hf₅₀La₅₀ oxide", "family": "optical oxide films and glasses", "design": {"base": "Hf", "second": "La", "second_percent": 50, "third": null, "third_percent": 0, "fourth": null, "fourth_percent": 0}, "nominal_atomic_percent": {"Hf": 18.18, "La": 18.18, "O": 63.64}, "method": "One cell of this glass, which learned potentials quenched from the melt and DFT then relaxed. One cell's values scatter about the glass's. Springs kept the hot anions from pairing. So fast a quench leaves more disorder than a real glass has, and the composition may really crystallise or unmix. VASP then calculated the cells in r²SCAN+rVV10 at one k-point, without spin. A cell counts as relaxed if no force is over 0.15 eV/Å. A learned potential proposes how the ions follow a strain or a field, and directions in which it slides are pinned. That can leave one cell's modulus a fifth too high. The moduli are Voigt's averages, an upper bound. Neighbours are counted within 1.32 times the cation's usual distance to its three nearest anions, and their means are over the cations. The mean bond length averages each kind of bond's median. The formation energy is from the elements' crystals and molecules, whose runs had their own cutoff and k-meshes, with no correction. The electrons' responses are plain r²SCAN's. The spectrum is of independent electrons on a finer mesh, with the empty bands raised by HSE06's shift. Tauc's line is fitted where α is 30,000 to 200,000 per cm, and no gap is given where it ends well below the cells' lowest transitions. The index is at 633 nm, from ε∞ in a finite field, with that spectrum's dispersion.", "check_against_measurements": {"summary": "Against measurements on dense films and bulk glasses of oxides and oxynitrides, this method's mean error, and its root-mean-square error in a change, were: density 1% low and 5% (45 cases); Young's modulus 18% low and 21% (29 cases); index 1% high and 3% (34 cases); dielectric constant κ 3% low and 37% (76 cases); Tauc gap 13% low and 23% (31 cases, and 1 with no value). Over amorphous materials of all sorts, they were 1% high and 2% for 50 bond lengths, and 1% high and 13% for 53 coordination numbers. No formation energy or thermal conductivity was compared.", "properties": {"density": {"bar": "met", "least_change_taken_as_resolved": "12%"}, "Young's modulus": {"bar": "missed, with an error in a change of 21% (23% among films), against a bar of 11% and 64% for predicting no change", "least_change_taken_as_resolved": "26%"}, "refractive index": {"bar": "missed, with an error in a change of 4.1% among films, against a bar of 3.5% and 19% for predicting no change", "least_change_taken_as_resolved": "7%"}, "dielectric constant κ": {"bar": "missed, with an error in a change of 37% (45% among films), against a bar of 15% and 90% for predicting no change", "least_change_taken_as_resolved": "57%"}, "Tauc gap": {"bar": "missed, with an error in a change of 23%, against a bar of 9% and 39% for predicting no change", "least_change_taken_as_resolved": "26%"}, "mean bond length": {"bar": "missed, with an error in a change of 2.7% among films, against a bar of 2% and 22% for predicting no change", "least_change_taken_as_resolved": "4%"}, "mean coordination number": {"bar": "missed, with an error in a change of 13% (15% among films), against a bar of 10% and 69% for predicting no change", "least_change_taken_as_resolved": "17%"}}}, "known_limit": "In the comparison with measurements, five of nine films with much La or Zr had a calculated κ of 1.6 to 1.8 times the measured one, though two of LaLuO₃ had a third too little. So a rise in κ that comes from adding either may not be real.", "atoms_in_the_cell": {"Hf": 18, "La": 18, "O": 63}, "density_g_per_cm3": 7.826, "youngs_modulus_gpa": 115.103, "mean_coordination": 6.639, "mean_bond_length_angstrom": 2.313, "formation_energy_ev_per_atom": -3.746, "static_dielectric_constant": 24.388, "refractive_index": 2.083, "tauc_gap_ev": 5.278, "bulk_modulus_gpa": 108.352, "shear_modulus_gpa": 43.503, "electronic_dielectric_constant": 4.213, "hse06_gap_between_levels_at_gamma_ev": 4.931, "failures": [], "structure_from_the_learned_potential": {"cubic_cell_side_angstrom": 11.302, "positions_angstrom": {"Hf": [[0.493, 0.439, 1.846], [1.912, 3.589, 8.464], [1.749, 9.511, 4.867], [2.788, 1.334, 3.891], [7.174, 8.272, 7.987], [9.236, 9.855, 10.103], [5.684, 10.049, 10.285], [1.332, 9.549, 10.164], [3.376, 9.526, 1.384], [8.085, 4.947, 8.234], [8.51, 5.414, 0.733], [5.492, 6.75, 0.069], [6.501, 1.754, 4.626], [7.276, 8.682, 2.096], [6.354, 3.72, 1.838], [4.328, 7.02, 3.267], [4.884, 4.033, 10.021], [3.78, 4.186, 3.564]], "La": [[3.628, 1.168, 0.071], [10.175, 2.706, 10.316], [10.151, 3.245, 6.443], [7.535, 1.125, 8.012], [10.833, 6.522, 9.871], [9.962, 3.074, 2.802], [1.864, 4.398, 0.716], [5.836, 9.693, 5.082], [4.093, 0.392, 7.108], [5.359, 4.46, 6.562], [7.638, 0.669, 1.12], [3.3, 8.127, 7.749], [0.621, 0.372, 7.468], [1.176, 5.713, 5.048], [9.366, 11.046, 4.624], [10.599, 8.156, 6.991], [8.622, 6.264, 4.628], [11.172, 7.97, 2.14]], "O": [[6.34, 3.782, 8.693], [5.246, 0.455, 9.348], [7.335, 10.404, 3.111], [0.788, 4.568, 9.991], [5.691, 3.691, 4.057], [1.045, 4.424, 6.871], [4.997, 5.413, 2.155], [7.201, 0.101, 5.744], [1.799, 8.538, 0.709], [6.173, 7.736, 3.706], [10.929, 10.107, 8.96], [0.167, 2.41, 8.483], [8.149, 8.424, 6.228], [0.793, 1.627, 3.456], [5.486, 9.251, 7.442], [1.191, 0.008, 11.252], [4.042, 5.919, 4.911], [3.597, 9.448, 5.76], [8.988, 8.093, 9.015], [3.556, 9.696, 10.605], [6.457, 4.964, 11.258], [7.9, 4.538, 6.214], [2.629, 1.813, 7.836], [8.315, 3.209, 0.906], [9.846, 5.866, 7.6], [4.925, 8.129, 1.46], [2.341, 10.173, 8.354], [7.925, 4.932, 2.651], [11.258, 9.978, 5.796], [5.426, 2.69, 0.221], [8.938, 8.052, 2.814], [6.425, 1.874, 2.565], [10.479, 5.774, 1.046], [5.819, 2.179, 6.516], [2.118, 0.175, 5.392], [9.005, 5.032, 10.114], [5.223, 10.799, 0.822], [5.751, 8.023, 9.867], [4.717, 0.641, 4.492], [10.752, 7.243, 4.647], [7.594, 9.732, 0.274], [2.972, 3.071, 4.938], [1.272, 7.789, 9.061], [10.463, 4.546, 4.464], [7.433, 10.146, 8.995], [8.991, 0.606, 10.296], [9.732, 0.904, 6.648], [3.75, 4.558, 8.245], [2.748, 0.028, 2.188], [3.935, 5.677, 10.798], [9.819, 0.57, 2.14], [6.627, 6.353, 7.837], [10.606, 8.823, 11.24], [2.409, 5.607, 2.851], [8.567, 2.029, 4.37], [7.45, 7.112, 0.741], [3.283, 2.8, 2.214], [0.527, 10.032, 3.097], [2.98, 8.543, 3.265], [0.314, 2.549, 0.99], [1.611, 7.842, 6.103], [8.826, 3.021, 8.343], [3.027, 3.114, 10.353]]}}, "structure_relaxed_by_dft": {"cubic_cell_side_angstrom": 11.256, "positions_angstrom": {"Hf": [[0.508, 0.461, 1.814], [1.907, 3.573, 8.427], [1.763, 9.457, 4.839], [2.803, 1.324, 3.872], [7.129, 8.219, 8.008], [9.211, 9.808, 10.081], [5.657, 9.988, 10.199], [1.36, 9.47, 10.09], [3.363, 9.5, 1.361], [8.027, 4.934, 8.182], [8.455, 5.386, 0.732], [5.442, 6.722, 0.149], [6.47, 1.725, 4.592], [7.244, 8.676, 2.101], [6.292, 3.714, 1.857], [4.311, 7.048, 3.313], [4.854, 4.05, 9.982], [3.736, 4.192, 3.553]], "La": [[3.607, 1.156, 11.251], [10.132, 2.715, 10.272], [10.11, 3.253, 6.405], [7.52, 1.123, 7.964], [10.776, 6.5, 9.853], [9.929, 3.07, 2.775], [1.857, 4.413, 0.705], [5.91, 9.623, 5.132], [4.089, 0.348, 7.081], [5.307, 4.423, 6.519], [7.584, 0.692, 1.087], [3.312, 8.002, 7.713], [0.62, 0.362, 7.436], [1.159, 5.707, 5.031], [9.379, 10.994, 4.543], [10.562, 8.142, 6.976], [8.577, 6.26, 4.62], [11.163, 7.918, 2.148]], "O": [[6.307, 3.768, 8.661], [5.237, 0.484, 9.334], [7.293, 10.401, 3.118], [0.769, 4.552, 9.926], [5.657, 3.677, 4.025], [1.045, 4.374, 6.813], [4.958, 5.451, 2.172], [7.208, 0.122, 5.747], [1.821, 8.455, 0.669], [6.183, 7.706, 3.73], [10.88, 10.018, 8.882], [0.174, 2.395, 8.451], [8.05, 8.407, 6.221], [0.787, 1.608, 3.477], [5.428, 9.273, 7.565], [1.213, 11.225, 11.183], [4.0, 5.913, 4.924], [3.661, 9.279, 5.664], [8.922, 8.03, 9.019], [3.547, 9.616, 10.52], [6.414, 4.957, 11.223], [7.827, 4.502, 6.168], [2.65, 1.79, 7.849], [8.279, 3.203, 0.891], [9.779, 5.849, 7.514], [4.926, 8.148, 1.521], [2.344, 10.094, 8.284], [7.875, 4.918, 2.65], [11.224, 9.943, 5.763], [5.377, 2.707, 0.231], [8.932, 8.092, 2.806], [6.365, 1.861, 2.542], [10.442, 5.714, 1.03], [5.779, 2.151, 6.482], [2.16, 0.136, 5.383], [8.924, 5.035, 10.056], [5.177, 10.745, 0.787], [5.763, 7.943, 9.865], [4.709, 0.599, 4.463], [10.715, 7.262, 4.62], [7.57, 9.696, 0.273], [2.994, 3.049, 4.945], [1.286, 7.705, 9.013], [10.41, 4.563, 4.425], [7.434, 10.112, 8.96], [8.982, 0.61, 10.252], [9.721, 0.923, 6.588], [3.713, 4.628, 8.22], [2.731, 0.046, 2.167], [3.876, 5.667, 10.811], [9.782, 0.564, 2.088], [6.543, 6.323, 7.763], [10.582, 8.755, 11.186], [2.343, 5.574, 2.843], [8.53, 2.021, 4.301], [7.405, 7.083, 0.791], [3.272, 2.798, 2.213], [0.511, 10.002, 3.086], [2.891, 8.507, 3.209], [0.359, 2.51, 0.983], [1.602, 7.804, 6.094], [8.789, 3.029, 8.307], [3.006, 3.124, 10.287]]}}, "run_times": ["melt and quench on the learned potential PET-MAD-S 1.6, 6 runs (99 atoms): 11,687 to 22,250 s each on 4 vCPUs (AMD EPYC).", "r²SCAN+rVV10 relaxation in VASP, 6 runs (99 atoms): 528 to 6,086 s each on 16 vCPUs (AMD EPYC, Intel Xeon).", "r²SCAN response to a field in VASP, 4 runs (99 atoms): 1,940 to 4,527 s each on 16 vCPUs (AMD EPYC, Intel Xeon).", "r²SCAN+rVV10 force constants in VASP, 4 runs (99 atoms): 1,030 to 1,768 s each on 16 vCPUs (AMD EPYC, Intel Xeon).", "r²SCAN+rVV10 elastic constants in VASP, 6 runs (99 atoms): 1,671 to 4,473 s each on 16 vCPUs (AMD EPYC, Intel Xeon).", "HSE06 levels in VASP, 4 runs (99 atoms): 299 to 805 s each on 16 vCPUs (AMD EPYC, Intel Xeon).", "r²SCAN optical spectrum in VASP, 4 runs (99 atoms): 818 to 1,587 s each on 16 vCPUs (AMD EPYC, Intel Xeon)."]}